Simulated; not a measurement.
{"formula": "Y3Se4", "space_group": "I4/mmm", "property": "orbital make-up of the electronic states", "method": {"name": "r²SCAN+rVV10, with Löwdin's projections of the states", "program": "our DFT code", "known_error": "In our tests on 61 crystals, our DFT code and VASP agreed within 0.05 eV on a centre and 1 point on a share nine times in ten, but another choice of orbitals often changes a share by 10 to 60% of itself, and typically moves a centre by 0.1 eV, or by 0.3 for an early metal's d and 0.7 for a metal's p."}, "notes": ["Our DFT code projects the states on free atoms' orbitals, made orthogonal by Löwdin's method, and our own script averages over energy, so counts and shares are approximate.", "A shell's centre is the mean energy of the middle 80% of its filled states, over all its element's atoms, and its marks are the means around their 10% and 90% points. Its count includes its share of the bonds, so a formally empty shell has one too.", "Energies are from the Fermi level, and states are counted down to −17 eV. A shell may have gaps between its marks, so its centre is a mean and needn't be a level. Weight in a distant band can pull a mark far out, and the centre too.", "Densities of states are of both spins, and are converged to about 5%, except beside narrow peaks and in dips. Those at the Fermi level are averaged over about 0.1 eV, so beside a steep edge they take in its tail.", "The rest of the states lies in shells that aren't named, such as most elements' outer s, or in no orbital, as between the atoms. Most metals' empty p shells aren't projected on, so their neighbours' counts and shares take in part of that weight.", "The d shell of Y is wide enough to take in part of the neighbours' states, so its weight in the filled states and at the Fermi level can be too high.", "These states are calculated without spin–orbit coupling, which would split Se 4p."], "structure": {"cell": {"a": 5.714, "c": 11.314}, "sites": [["Y", "2a", 0, 0, 0], ["Y", "4d", 0, 0.5, 0.25], ["Se", "4c", 0, 0.5, 0], ["Se", "4e", 0, 0, 0.2528]], "relaxed_in": "r²SCAN+rVV10", "starting_structure": "a calculated one from the Alexandria database"}, "values": {"filled_shells": {"Y 4d": {"electrons_per_atom": 2.0, "centre_eV": null, "lower_mark_eV": null, "upper_mark_eV": -0.7}, "Se 4p": {"electrons_per_atom": 4.7, "centre_eV": -4.06, "lower_mark_eV": -5.4, "upper_mark_eV": -2.4}}, "states_at_the_fermi_level_per_eV_per_atom": 0.25, "mean_states_per_eV_per_atom_in_ranges_from_the_fermi_level": {"−1.5 to 0 eV": 0.095, "−0.3 to 0 eV": 0.22, "0 to 0.3 eV": 0.31, "0 to 1.5 eV": 0.38}, "shares_at_the_fermi_level_percent": {"Y 4d": 84, "Se 4p": 11, "the rest": 5}, "states_at_the_fermi_level_per_eV_per_atom_of_its_element": {"Y 4d": 0.49, "Se 4p": 0.047}}, "ground_state": {"method": "r²SCAN+rVV10", "program": "our DFT code", "energy_above_hull_meV_per_atom": 36, "magnetic_order": "none"}, "notes_on_the_results": {"notes": ["Part of Y 4d lies far down, among the s bands, which pull its lower mark down to −11.6 eV, and can pull its centre too, which comes out at −4.39 eV, so neither is given as a value.", "Within 1.5 eV of the Fermi level the density of states, per eV and atom and averaged over about 0.1 eV, is highest (0.71) at the upper end of that range. Unaveraged, it is under 0.002, as in a gap or a very light band, from about −1.65 to −1.15 eV.", "The remaining notes are on the crystal's structure and ground state.", "The crystal lies 36 meV per atom above another structure of this formula, one built by analogy with a form of Y₃Se₂S₂, in space group C2/m."]}, "run_times": {"this_property": ["Our DFT code, r²SCAN+rVV10 single point with density of states (7 atoms, 7×7×7 k-mesh, 13×13×13 k-mesh for the density of states): 22 s on 16 vCPUs (Intel Xeon)."]}}